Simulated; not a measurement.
{"formula": "Na3GaAs2", "space_group": "Ibam", "property": "relaxed structure and formation energy", "method": {"name": "r²SCAN+rVV10", "program": "dft"}, "notes": ["A learned potential took the relaxation's first steps, and DFT finished it. No distortion of lower symmetry was looked for, except any that an order of spins or orbitals brings, so the crystal may be unstable against one.", "The hull is built from a list of measured and predicted phases of these elements, in the same method. Most of those were relaxed by a learned potential and then loosely by DFT, which in a few left the potential's cell as it was.", "A label such as Na1 counts that element's sites, in the structure's order.", "The formation energy is relative to bcc Na, α-Ga and grey As.", "Our list of phases has no other structure of this formula, so none was compared.", "The gap in r²SCAN+rVV10 is typically 20 to 30% too narrow, by our tests."], "structure": {"cell": {"a": 6.673, "b": 13.522, "c": 6.302}, "sites": [["Na", "4a", 0, 0, 0.25], ["Na", "8j", 0.2069, 0.3168, 0], ["Ga", "4b", 0.5, 0, 0.25], ["As", "8j", 0.2045, 0.6056, 0]], "relaxed_in": "r²SCAN+rVV10", "before_relaxation": {"source": "a calculated one, made by putting other elements into a structure from the Materials Project or the Crystallography Open Database and relaxing it with the learned potential PET-OMat", "space_group": "Ibam", "cell": {"a": 6.989, "b": 13.524, "c": 6.453}, "sites": [["Na", "4a", 0, 0, 0.25], ["Na", "8j", 0.1873, 0.3137, 0], ["Ga", "4b", 0.5, 0, 0.25], ["As", "8j", 0.2035, 0.6033, 0]]}}, "values": {"formation_energy_eV_per_atom": -0.553, "energy_above_hull_meV_per_atom": 3, "cohesive_energy_eV_per_atom": 2.64, "band_gap_eV": 1.2, "gap_is_direct": false, "least_direct_gap_eV": 1.3, "density_g_per_cm3": 3.37, "volume_Å3_per_atom": 23.69, "magnetic_order": "none", "dimensions_of_bonding": 3, "is_polar": false, "nearest_neighbours_Å": {"Ga–As": 2.53, "Na–As": 2.9}, "neighbours": {"Na1": "4 As at 2.90 Å [NaAs₄ tetrahedron, angles 94 to 121°]", "Na2": "4 As (1 at 2.92, 1 at 2.94 and 2 at 3.32 Å) and 2 Ga at 3.24 Å [NaAs₄, with angles of 83, 108, 123 and 143°; 1 more As at 3.90 Å]", "Ga": "4 As at 2.53 Å, 2 Ga at 3.15 Å and 6 Na (4 at 3.24 and 2 at 3.34 Å) [GaAs₄ tetrahedron, angles 103 to 115°]", "As": "2 Ga at 2.53 Å (77° apart) and 6 Na (4 at 2.90 to 2.94 and 2 at 3.32 Å)"}, "shortest_distances_of_other_pairs_Å": {"Na–Na": 3.15}, "lowest_mixture_of_other_formulas": [{"formula": "Na7Ga2As5", "space_group": "P2_1/m", "share_of_atoms": 0.467, "formation_energy_eV_per_atom": -0.567, "structure_is_by_analogy": true}, {"formula": "Na6GaAs3", "space_group": "P-1", "share_of_atoms": 0.333, "formation_energy_eV_per_atom": -0.577, "structure_is_from": "the Materials Project"}, {"formula": "NaGaAs", "space_group": "C2/m", "share_of_atoms": 0.2, "formation_energy_eV_per_atom": -0.492, "structure_is_by_analogy": true}], "energy_above_that_mixture_meV_per_atom": 3}, "notes_on_the_results": {"notes": ["Through its 4 As, Na1 shares edges with 2 Na and 2 Ga, and corners with 16 Na (Na–As–Na 69 to 144°) and 4 Ga. Through its 4 As, Na2 shares edges with 4 Na and 2 Ga, and corners with 12 Na (Na–As–Na 69 to 144°) and 4 Ga. Through its 4 As, Ga shares edges with 6 Na and 2 Ga, and corners with 12 Na.", "No moments survive from a start with parallel spins.", "The band gap is indirect, from Γ to a point near k = (0, 1, 0.2). The least direct gap lies at Γ. Here k is in the reciprocal axes of the conventional cell."], "on_the_method": {"known_error": "On compounds with a large volume per atom in our tests, it missed measured formation enthalpies by 0.06 eV per atom and volumes by 1.7% on average. Its competing phases and elements may have used any of our builds. Put on one zero, their energies agreed within 0.13 meV per atom in nine of ten, but about one magnetic run in fifty ended in another state."}}, "run_times": {"relaxation_and_ground_state": ["The learned potential PET-MAD, first guess at the structure, which DFT may not use (12 atoms): 13 s on 4 vCPUs (Intel Xeon).", "r²SCAN+rVV10 single point, 2 runs (12 atoms): 17 s (32 k-points, spin-polarised) and 18 s (128 k-points) on 4 vCPUs (Intel Xeon).", "r²SCAN+rVV10 relaxation (12 atoms, 32 k-points, 7 steps): 25 s on 4 vCPUs (Intel Xeon).", "r²SCAN+rVV10 single point with band energies, 2 runs (12 atoms, 32 k-points): 8 s (bands at 61 k-points) and 9 s (bands at 41 k-points) on 16 vCPUs (Intel Xeon).", "r²SCAN+rVV10 single point with band energies, 2 runs (12 atoms, 32 k-points, bands at 15 k-points): 14 to 16 s each on 4 vCPUs (Intel Xeon).", "Together these used 11 vCPU-minutes."]}}